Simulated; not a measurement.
{"formula": "SrAg3Co4O12", "space_group": "Im-3", "property": "electric field gradients and quadrupole couplings", "method": {"name": "r²SCAN+U (U = 2.3 eV on Co)", "program": "dft", "known_error": "In our tests on 74 crystals, none a known magnet or with a U, 83 quadrupole couplings lay typically 10% from the measured ones, but small ones can be far off, and in four salts with nearly degenerate d orbitals Fe's Mössbauer splittings were mostly 1.6 to 3 times too large."}, "notes": ["The gradients are for atoms at rest. Vzz is the tensor's principal value of largest size. A coupling is the size of eQVzz/h, for the isotope's tabulated quadrupole moment Q (Stone, IAEA, INDC(NDS)-0833, 2021).", "The gradients are those of the magnetic state, whose order, uneven filling of the orbitals or slight distortion can give a site a gradient or an asymmetry that the structure's symmetry forbids. Where it makes a site's atoms differ, the largest is given. An NQR line leaves out the hyperfine field of that order, which would split it.", "The remaining notes are on the crystal's structure and ground state.", "r²SCAN+U can choose the wrong magnetic order, or give one to a crystal that really has none."], "caution": "Some of these results are doubtful; see the notes after them.", "structure": {"cell": {"a": 7.423}, "sites": [["Ag", "6b", 0, 0.5, 0.5], ["Sr", "2a", 0, 0, 0], ["Co", "8c", 0.25, 0.25, 0.25], ["O", "24g", 0, 0.186, 0.3014]], "relaxed_in": "r²SCAN+U (U = 2.3 eV on Co)", "starting_structure": "a calculated one from the Open Quantum Materials Database"}, "values": {"sites": {"Ag": {"Vzz_1e21_V_per_m2": -8.02, "asymmetry": 0.34}, "Sr": {"Vzz_1e21_V_per_m2": 0.0}, "Co": {"Vzz_1e21_V_per_m2": 10.5, "asymmetry": 0.0, "Vzz_axis": "along ⟨111⟩", "isotope": "59Co", "quadrupole_coupling_size_MHz": 106, "highest_NQR_line_MHz": 22.8}, "O": {"Vzz_1e21_V_per_m2": -13.5, "asymmetry": 0.13, "isotope": "17O", "quadrupole_coupling_size_MHz": 8.37, "highest_NQR_line_MHz": 2.5}}}, "ground_state": {"method": "r²SCAN+U", "program": "dft", "energy_above_hull_meV_per_atom": 71, "magnetic_order": "ferromagnetic"}, "notes_on_the_results": {"notes": ["Among the atoms of Co, Vzz lies along 4 different directions.", "By Löwdin's projections, Co's d orbitals hold 7.10 electrons, and dxy + dx²−y² − (dxz + dyz)/2 − dz² is +0.38, with z along the axis of Vzz. These counts move charge from anions to cations, so they compare only between sites with like neighbours, and to about 0.03 electron. A positive imbalance makes Vzz more positive, but uneven p orbitals, which aren't counted, often outweigh it.", "At Ag and O, a coarser mesh of k-points may change the gradient by up to a quarter, or by 0.04 × 10²¹ V/m² where it is small.", "The remaining notes are on the crystal's structure and ground state.", "The Co ions lie on a symmetry axis and, by a rough count from the net moment, may have their d level partly filled, and no run started from a Jahn–Teller distortion that alternates from ion to ion. So r²SCAN+U could have missed a gap that needs such a distortion, or an order of the orbitals or charges.", "The electrons with a U may settle in several states, and this is the lowest that a search found in this cell.", "The crystal comes out as a metal with its U, which suits insulators: a U favours moments, and an order of charges or orbitals that would open a gap can be missed."]}, "run_times": {"this_property": ["r²SCAN+U single point with electric field gradients, 2 runs (20 atoms, spin-polarised): 25 s (8×8×8 k-mesh) and 35 s (864 k-points) on 16 vCPUs (Intel Xeon).", "r²SCAN+U single point (20 atoms, 8×8×8 k-mesh, spin-polarised): 38 s on 16 vCPUs (Intel Xeon).", "Together these used 26 vCPU-minutes."]}}